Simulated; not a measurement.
{"formula": "Mg2FeNbO6", "space_group": "R3", "property": "electric field gradients and quadrupole couplings", "method": {"name": "r²SCAN+U (U = 2.5 eV on Fe)", "program": "dft", "known_error": "In our tests on 74 crystals, none a known magnet or with a U, 83 quadrupole couplings lay typically 10% from the measured ones, but small ones can be far off, and in four salts with nearly degenerate d orbitals Fe's Mössbauer splittings were mostly 1.6 to 3 times too large."}, "notes": ["The gradients are for atoms at rest. Vzz is the tensor's principal value of largest size. A coupling is the size of eQVzz/h, for the isotope's tabulated quadrupole moment Q (Stone, IAEA, INDC(NDS)-0833, 2021). A site's number counts its element's sites in the structure's order.", "The gradients are those of the magnetic state, whose order, uneven filling of the orbitals or slight distortion can give a site a gradient or an asymmetry that the structure's symmetry forbids. Where it makes a site's atoms differ, the largest is given. An NQR line leaves out the hyperfine field of that order, which would split it.", "The remaining notes are on the crystal's structure and ground state.", "In our tests on oxides, the gap in r²SCAN with a U missed measured ones by 0.5 eV on average, and was about as often too wide as too narrow.", "r²SCAN+U can choose the wrong magnetic order, or give one to a crystal that really has none."], "caution": "Some of these results are doubtful; see the notes after them.", "structure": {"cell": {"a": 5.14, "c": 13.893}, "sites": [["Mg", "3a", 0, 0, 0], ["Mg", "3a", 0, 0, 0.4965], ["Fe", "3a", 0, 0, 0.7126], ["Nb", "3a", 0, 0, 0.2086], ["O", "9b", 0.0366, 0.3481, 0.2705], ["O", "9b", 0.0411, 0.6827, 0.7724]], "relaxed_in": "r²SCAN+U (U = 2.5 eV on Fe)", "starting_structure": "a calculated one from the Alexandria database"}, "values": {"sites": {"Mg1": {"Vzz_1e21_V_per_m2": 0.42, "asymmetry": 0.0, "isotope": "25Mg", "quadrupole_coupling_size_MHz": 2.0, "highest_NQR_line_MHz": 0.6}, "Mg2": {"Vzz_1e21_V_per_m2": 0.85, "asymmetry": 0.0, "isotope": "25Mg", "quadrupole_coupling_size_MHz": 4.08, "highest_NQR_line_MHz": 1.23}, "Fe": {"Vzz_1e21_V_per_m2": 3.67, "asymmetry": 0.0}, "Nb": {"Vzz_1e21_V_per_m2": 4.19, "asymmetry": 0.0, "Vzz_axis": "along c", "isotope": "93Nb", "quadrupole_coupling_size_MHz": 32.4, "highest_NQR_line_MHz": 5.41}, "O1": {"Vzz_1e21_V_per_m2": -2.65, "asymmetry": 0.81, "isotope": "17O", "quadrupole_coupling_size_MHz": 1.64, "highest_NQR_line_MHz": 0.448}, "O2": {"Vzz_1e21_V_per_m2": 4.05, "asymmetry": 0.42, "isotope": "17O", "quadrupole_coupling_size_MHz": 2.51, "highest_NQR_line_MHz": 0.728}}}, "ground_state": {"method": "r²SCAN+U", "program": "dft", "energy_above_hull_meV_per_atom": 33, "magnetic_order": "antiferromagnetic"}, "notes_on_the_results": {"notes": ["By Löwdin's projections, Nb's d orbitals hold 3.07 electrons, and dxy + dx²−y² − (dxz + dyz)/2 − dz² is +0.02, with z along the axis of Vzz. These counts move charge from anions to cations, so they compare only between sites with like neighbours, and to about 0.03 electron. A positive imbalance makes Vzz more positive, but uneven p orbitals, which aren't counted, often outweigh it.", "Where the asymmetry is near 1, Vzz's sign and axis say little."]}, "run_times": {"this_property": ["r²SCAN+U single point with electric field gradients (20 atoms, 256 k-points, spin-polarised): 20 s on 16 vCPUs (AMD EPYC).", "r²SCAN+U single point (20 atoms, 256 k-points, spin-polarised): 31 s on 16 vCPUs (AMD EPYC).", "Together these used 14 vCPU-minutes."]}}